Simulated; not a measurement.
{"formula": "CaU2O6", "space_group": "Immm", "property": "magnetic ordering temperature, exchange couplings and magnons", "method": {"name": "r²SCAN+U (U = 1 eV on uranium) fit to collinear orders' energies, with a classical Monte Carlo", "program": "The DFT code and UppASD 6.0.2", "known_error": "Our tests had too few crystals with such spins to give its error."}, "notes": ["The couplings are from the energies of collinear orders, with the relaxed crystal held. 15 runs were made, in cells of up to 18 atoms. The k-meshes have 45 to 96 points.", "The Curie–Weiss temperature is much rougher than an ordering temperature, and can have the wrong sign where couplings compete.", "With the same couplings, quantum spins S would have mean-field and Curie–Weiss temperatures (S + 1)/S times as large as these classical ones.", "With a U the couplings and magnons may still be too strong. Classical spins order too low, which can hide that in the temperature.", "The remaining notes are on the crystal's structure and ground state.", "The ground state's moments on uranium are the spins alone, without the orbital moments that spin–orbit coupling brings. The real moments on uranium, and their order, may be quite different, or they may vanish.", "In our tests on UO₂, CeO₂ and CeF₃, the gap in r²SCAN+U was about 1 to 3 eV too narrow (against the measured gaps in Chen and Kaltsoyannis, J. Phys. Chem. C 126, 11426, 2022; Lukens et al., Chemical Science, 2023; and Itoh et al., Journal of Luminescence, 2009).", "With spin–orbit coupling a gap in r²SCAN+U is usually too narrow, so it needn't be nearer the real one than the gap without.", "r²SCAN+U can choose the wrong magnetic order, or give one to a crystal that really has none."], "caution": "Some of these results are doubtful; see the notes after them.", "structure": {"cell": {"a": 4.022, "b": 5.338, "c": 10.8}, "sites": [["Ca", "2a", 0, 0, 0], ["U", "4i", 0, 0, 0.3325], ["O", "4h", 0, 0.2335, 0.5], ["O", "8l", 0, 0.2589, 0.1771]], "relaxed_in": "r²SCAN+U (U = 1 eV on uranium)", "starting_structure": "a calculated one, made by putting other elements into a structure from the Materials Project or the Crystallography Open Database and relaxing it with the learned potential PET-OMat"}, "values": {"neel_temperature_K": null}, "ground_state": {"method": "r²SCAN+U", "program": "dft", "energy_above_hull_meV_per_atom": 1, "magnetic_order": "antiferromagnetic"}, "notes_on_the_results": {"notes": ["Because of the f moments of U, none of the figures below is given as a value.", "They are fitted to E = −Σ J e·e over pairs of unit vectors, so a positive J favours parallel spins. There are 7 couplings, out to 6.4 Å, which take in those of longer bonds. Of the couplings, 1 is too small to tell from none, and taken as none. The fit misses the energies by 0.02 meV per spin, where those energies span 13 meV per spin. The spins are U 1.0 μB, by the orders' net moments. Spin–orbit coupling is left out, and the functional describes the f moments of U badly, so what follows may be far from the truth.", "The chief couplings in meV, each with the first atom's number of such neighbours and how their spins lie: U–U −1.44 (1 at 3.62 Å, opposed), +1.35 (4 at 3.79 Å, half opposed), −4.27 (2 at 4.02 Å, opposed), −0.15 (2 at 5.34 Å, opposed), +0.16 (2 at 5.41 Å, parallel), +0.01 (8 at 6.35 Å, half opposed).", "All of one atom's couplings add up to: U +10.6 meV. In such a sum each counts as positive where it favours this order. In the model, parallel spins lie 7.5 meV per spin above this order, with the structure held.", "In the model this order is stable against every small turn, so no spiral, canting or other order lies lower.", "In a classical Monte Carlo (UppASD) it orders at 11 K, against 41 K in mean field. In one direction its order has next to no stiffness, since its layers or chains are hardly coupled or since couplings cancel, and a lone layer or chain of such spins never quite orders. So the Monte Carlo's figure is only an estimate: the temperature at which the order spreads across the finite sample that was simulated, or across one of its layers. Whether and where the real crystal orders would depend on its anisotropy and on quantum fluctuations, which are left out. The Curie–Weiss temperature is −17 K for these classical spins.", "Magnons, by UppASD's linear spin-wave theory without anisotropy: their band is 27 meV wide, and long waves travel at 10 km/s in the fastest direction. The long waves' speed in the slowest direction couldn't be settled."]}, "run_times": {"this_property": ["r²SCAN+U single point, 15 runs (spin-polarised): from 16 s (9 atoms, 96 k-points) to 71 s (18 atoms, 48 k-points) on 4 vCPUs (AMD EPYC), summing to 8.9 min.", "UppASD, classical Heisenberg Monte Carlo temperature scan with the model's ground state and spin waves (4 spins and 38 couplings per cell, supercells of some thousands of spins): 36 s on 16 vCPUs (AMD EPYC).", "Together these used 45 vCPU-minutes."]}}